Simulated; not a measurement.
{"formula": "TmZn", "space_group": "Pm-3m", "property": "relaxed structure and ground state", "method": {"name": "LDA", "program": "our DFT code", "in_general": "The crystal is relaxed with density functional theory in our DFT code, a plane-wave PAW code, using LDA, the local density approximation, with spin. DFT starts from a learned potential's guess (PET-MAD or PET-OMat) where that lies near the starting structure, and from the starting structure too where the guess goes far. A few collinear magnetic orders are tried wherever a moment survives, and the relaxation keeps the starting symmetry unless such an order lowers it. All this is at 0 K, for perfectly ordered crystals, without zero-point energy, spin–orbit coupling, a Hubbard U or long-range dispersion forces.", "caveats": ["Holding 4f in the core can leave false steps in formation energy against La and Lu, which keep it in the valence. We haven't measured them in LDA. A frozen 4f shell overstates the lanthanides' contraction. In our r²SCAN tests against measured cells, insulators' volumes were typically 2% too large with Pr or Nd and 1 to 2% too small with Dy to Tm, against 0.5% too large with Y, La or Lu.", "Its PAW files were made for PBE, and in tests two programs' LDA formation energies typically differed by 0.01 eV per atom, and by 0.02 in oxides.", "Our PAW files hold the 4f electrons of Tm in the core, as those of a trivalent ion, so its 4f moments and levels are left out unless a method treats that shell by name."]}, "notes": ["Tm is calculated as trivalent, with its 4f electrons held in the core, so their moment and levels are left out. Its PAW file is pslibrary's, regenerated by Quantum ESPRESSO 7.5's atomic code with an added f projector that was set by agreement with VASP.", "Holding 4f in the core can leave false steps in formation energy against La and Lu, which keep it in the valence. We haven't measured them in LDA. A frozen 4f shell overstates the lanthanides' contraction. In our r²SCAN tests against measured cells, insulators' volumes were typically 2% too large with Pr or Nd and 1 to 2% too small with Dy to Tm, against 0.5% too large with Y, La or Lu."], "values": {"volume_Å3_per_atom": 19.78, "density_g_per_cm3": 9.84, "formation_energy_eV_per_atom": -0.359, "band_gap_eV": 0.0, "magnetic_order_without_4f_moments": "none"}, "structure": {"cell": {"a": 3.407}, "sites": [["Tm", "1a", 0, 0, 0], ["Zn", "1b", 0.5, 0.5, 0.5]], "relaxed_in": "LDA", "starting_structure": "a measured one from the Crystallography Open Database", "before_relaxation": {"space_group": "Pm-3m", "cell": {"a": 3.514}, "sites": [["Tm", "1a", 0, 0, 0], ["Zn", "1b", 0.5, 0.5, 0.5]]}}, "measured": ["Measured at an unlisted temperature: a = 3.514 Å (Sov. J. Contemp. Phys. 25, 24, 1990; COD 1539463). The relaxed volume is 8.9% smaller."], "notes_on_the_results": {"notes": ["Relaxed TmZn: space group Pm-3m, 2 atoms in the primitive cell, 19.78 Å³ per atom, 9.84 g/cm³", "Neighbours: Tm has 8 Zn at 2.95 Å and 6 Tm at 3.41 Å. Zn has 8 Tm at 2.95 Å [cube]. The shortest Zn–Zn distance is 3.41 Å.", "Formation energy: −0.359 eV per atom, from hcp Tm (space group P6_3/mmc) and hcp Zn (space group P6_3/mmc).", "Magnetism: no moments. No lower state came from starting with parallel or opposed spins. Tm's 4f moment is left out, since its 4f electrons are held in the core.", "Band gap (LDA): none, so it is a metal. The density of states at the Fermi level, averaged over about 0.1 eV, is 1.23 per eV per atom."]}, "run_times": {"this_calculation": ["The learned potential PET-OMat, first guess at the structure, which DFT may not use (2 atoms): 7 s on 4 vCPUs (Intel Xeon).", "Our DFT code, LDA single point, 13 runs: from 2 s (2 atoms, 1,372 k-points, light settings) to 11 s (4 atoms, 864 k-points, spin-polarised, light settings) on 4 vCPUs (Intel Xeon), summing to 64 s.", "Our DFT code, LDA relaxation, 2 runs (2 atoms): 11 s (5,324 k-points, 4 steps) and 17 s (2,000 k-points, 7 steps) on 4 vCPUs (Intel Xeon).", "Our DFT code, LDA single point with band energies (2 atoms, 1,024 k-points, bands at 190 k-points): 4 s on 4 vCPUs (Intel Xeon).", "Together these used 6.9 vCPU-minutes."]}}